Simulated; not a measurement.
{"fragment": "Ru(CO)", "formula": "RuCO", "covered_by": "O*, 10 in the cell, or 9.8 a nm²", "face": "Ru(0001)", "about": "Part of a network of reactions for the thermal atomic layer deposition of Ru on itself. The slab was cut from the crystal at rev-vdW-DF2's lattice (a = 2.711, c = 4.276 Å), and is 6.4 Å thick, with its lowest 50% of atoms held. In rev-vdW-DF2's tests of this slab with Cl, CO and an adatom, a finer k-mesh than the energies' moved an energy of adsorption by up to 0.01 eV (0.5%), a wider cell (where the site was the same) by 0.01 eV (0.6%), and more held layers by 0.07 eV (3.3%), where the percentages are of those energies' mean size.", "method": "Plane-wave PAW DFT in our DFT code. rev-vdW-DF2 made the structures and vibrations, from starts that learned potentials proposed, and r²SCAN+rVV10, optB88-vdW and RPBE are single points on those structures. optB88-vdW is close kin to rev-vdW-DF2, so their agreement shows little. RPBE has no dispersion, so it binds large fragments too weakly, to the slab and to each other. A star marks what is adsorbed. Energies are electronic, with no zero-point energy unless they say so. PET-MAD ran with D3 dispersion. The slab is Ru64, with its lowest 32 atoms held, in a cell of 1.02 nm² by 25 Å, with a dipole correction. Its k-mesh is 2×2 shifted for structures and 3×3 shifted for energies, which are extrapolated from a Gaussian smearing of 0.2 eV. Each energy had a search for lower electronic states. rev-vdW-DF2's also tested for a magnet, and the other methods have spin only where it found one. In a bond or a structure the slab's atoms are marked (s) and the layer's (l), and z is from the slab's highest atom under the layer alone. Atoms count as bonded within 1.22 times the sum of their covalent radii plus 0.1 Å, and hollows of different stacking aren't told apart. Wavenumbers are with the slab held still, so by the reduced mass the stretch of a bond to one of its atoms is too low, by up to about half where that atom is much the lighter. The layer is held still too, so the stretch of a heavy atom's bond to one of its light atoms can be several times too low. The layer's copies are spectators, and whatever the equation names is added to them. Every structure has that same count, which stay whole on the slab but are arranged anew, and its energy is taken against the layer alone, as its own search arranged it, which needn't be the lowest way. What is added can squeeze the spectators into the rest of a small cell, which can cost more than on a wide face at this coverage. Only a metal atom that is added, bare or in a complex, may bond to spectators, and not if one of its ligands is their like. Any other bond to one counts as another species, and so as another step. Whether such a layer would form, or last at a process's temperature, isn't tested here.", "the_layer_alone_in_rev-vdW-DF2": {"copies_by_their_bonds": {"O to 3 Ru": 10}}, "known_errors": ["Against 9 binding energies of H, O and small molecules on Ru, Rh and Ir, derived from measurements, the mean absolute error was 0.33 eV (29% of the mean size) in rev-vdW-DF2, 0.49 (43%) in r²SCAN+rVV10, 0.33 (29%) in optB88-vdW and 0.29 (25%) in RPBE. In rev-vdW-DF2, all of them were too strong. RPBE's error is mostly that of NH₃ and two alkanes, which it binds too weakly or not at all. In rev-vdW-DF2, 7 differences between them of over 0.2 eV (0.61 on average) were 25% off, and 100% had the right sign. So rev-vdW-DF2 missed our pass mark (0.2 eV and 25%, with differences under 50% off and 85% right in sign). Trends between faces are barely tested. No measured case had a halogen, a precursor or a large ligand, or was on Mo or a compound.", "In all 26 whole reactions that were checked against tabulated enthalpies (of metal halides, carbonyls and RuO₄), all four methods put the way from the gaseous precursor to the film too far uphill, by a mean 1.6 to 1.9 eV a molecule (47% to 57% of the mean size). Their spread doesn't show this error, and how it's shared among the steps is unknown.", "That check is of clean faces. Among spectators only two values were checked, water's binding among O on Ru and CO's barrier to burning among O on Rh (with 0.44 of a layer, against the measured 0.5), and the mean absolute error was 0.18 eV (20% of the mean size) in rev-vdW-DF2, 0.33 (37%) in r²SCAN+rVV10, 0.18 (21%) in optB88-vdW and 0.27 (30%) in RPBE. These are too few for a pass.", "A lower arrangement may exist. A fragment that is no step's reactant has seldom had such a start.", "Of 161 random states and tops on covered faces, a search twice as long from another seed found one lower by over 0.1 eV for 29 (18%), by 1.12 eV at most, and only a higher one for 25. It found one for 1 of the 2 that had none.", "In 14 random cases with no spin in the narrower cells, VASP's r²SCAN+rVV10 gave the saddles' heights over their two ends within 0.008 eV of this program's on average (1.0% of their mean size), and 0.04 eV at worst."], "search": "The learned potential PET-MAD relaxed 56 starts, and then 32 changes to the lowest. Another learned potential relaxed the lowest again. DFT relaxed 5 of the proposed structures.", "reaction": "Ru(solid) + CH4(g) + H2O(g) → Ru(CO)* + 3 H2(g)", "its_energy_eV": {"covered": {"rev-vdW-DF2": 3.13, "r²SCAN+rVV10": 3.36, "optB88-vdW": 2.93, "RPBE": 3.39, "range": "0.46 eV, 14% of their mean size (0.43 eV without RPBE)", "signs": "agree"}, "clean": {"rev-vdW-DF2": 2.26, "r²SCAN+rVV10": 2.43, "optB88-vdW": 2.13, "RPBE": 2.52}}, "rise_from_the_clean_face_eV": {"rev-vdW-DF2": 0.88, "r²SCAN+rVV10": 0.92, "optB88-vdW": 0.81, "RPBE": 0.87, "range": "0.11 eV, 13% of their mean size (0.11 eV without RPBE)", "signs": "agree"}, "in_rev-vdW-DF2": {"bonded": "Ru to 3 Ru; Ru to a spectator's O", "bonded_on_the_clean_face": "Ru to 3 Ru; C to 1 Ru", "bonds_to_the_slab_Å": {"Ru1–Ru(s)": [2.39, 2.63, 2.71]}, "own_bonds_Å": {"Ru1–C2": 1.92, "C2–O3": 1.16}, "bader_charge_e": 0.33, "bader_charges_e": {"Ru1": 0.55, "C2": 0.85, "O3": -1.07}, "work_function_eV": {"the_layer_alone": 6.38, "with_it": 5.99}, "wavenumbers_cm-1": "47 88 112 170 183 390 435 471 1960", "to_the_nearest_spectators_Å": ["Ru1–O(l) 1.97", "Ru1–O(l) 3.13", "C2–O(l) 3.31"], "structure_Å": "Ru1 0.00 0.00 1.89; C2 0.83 1.54 2.68; O3 1.21 2.41 3.34; Ru(s) 1.00 -0.58 -0.21; Ru(s) -0.39 1.75 -0.04; Ru(s) -1.75 -0.64 -0.08; O(l) -1.11 -1.59 1.56; O(l) -1.82 2.44 1.16; O(l) 3.62 2.41 1.13"}, "run_times": ["a search for a fragment's layers with the learned potential PET-MAD (82 atoms): 707 s on 16 vCPUs (AMD EPYC).", "anneals by molecular dynamics, and relaxations with a learned potential, and not DFT (74 atoms): 107 s on one shared H100.", "relaxations with a learned potential, and not DFT, 2 runs (74 to 77 atoms): 1 s each on one shared H100.", "rev-vdW-DF2 relaxation of a slab in our DFT code, 9 runs (74 to 77 atoms): 36 to 487 s each on 16 vCPUs (AMD EPYC, Intel Xeon).", "rev-vdW-DF2 single point on a slab in our DFT code, with a search for lower electronic states, 4 runs (74 to 77 atoms): 19 to 586 s each on 16 vCPUs (AMD EPYC, Intel Xeon).", "a search for a fragment's poses with the learned potential PET-MAD (67 atoms): 202 s on 16 vCPUs (AMD EPYC).", "a search for a fragment's poses among spectators with the learned potential PET-MAD (77 atoms): 151 s on 16 vCPUs (AMD EPYC).", "r²SCAN+rVV10 single point on a slab in our DFT code, with a search for lower electronic states, 2 runs (74 to 77 atoms): 116 to 230 s each on 16 vCPUs (AMD EPYC).", "optB88-vdW single point on a slab in our DFT code, with a search for lower electronic states, 2 runs (74 to 77 atoms): 38 to 65 s each on 16 vCPUs (AMD EPYC).", "RPBE single point on a slab in our DFT code, with a search for lower electronic states, 2 runs (74 to 77 atoms): 33 to 111 s each on 16 vCPUs (AMD EPYC, Intel Xeon).", "rev-vdW-DF2 force constants of an adsorbate by finite differences in our DFT code (77 atoms): 359 s on 16 vCPUs (AMD EPYC)."]}